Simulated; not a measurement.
{"formula": "Ca2EuSbO6", "space_group": "Pc", "property": "relaxed structure and formation energy", "method": {"name": "r²SCAN", "program": "dft", "known_error": "On oxides and halides in our tests, it missed measured formation enthalpies by 0.07 eV per atom and volumes by 1% on average. Its competing phases and elements may have used any of our builds. Put on one zero, their energies agreed within 0.13 meV per atom in nine of ten, but about one magnetic run in fifty ended in another state."}, "notes": ["A learned potential took the relaxation's first steps, and DFT finished it. No distortion of lower symmetry was looked for, except any that an order of spins or orbitals brings, so the crystal may be unstable against one.", "The values with spin–orbit coupling rest on a further run, with no atom moved and the spins started along c. All the others leave it out.", "The hull is built from a list of measured and predicted phases of these elements, in the same method. Most of those were relaxed by a learned potential and then loosely by DFT, which in a few left the potential's cell as it was.", "A label such as Ca1 counts that element's sites, in the structure's order.", "Our list of phases has no other structure of this formula, so none was compared.", "r²SCAN puts Eu's filled 4f levels too high, which narrows the gap of a compound of divalent Eu or closes it, and its volume can be 5% too small. It also binds trivalent Eu too weakly, by about 0.6 eV for each Eu atom beyond its usual error, in our test against measurement.", "Beside the open 4f shell of trivalent Ce, Eu or Yb, the gap in r²SCAN usually opens at the 4f levels, and was 4 to 8 times too narrow in our tests on five oxides.", "r²SCAN can choose the wrong magnetic order, or give one to a crystal that really has none."], "caution": "Some of these results are doubtful; see the notes after them.", "structure": {"cell": {"a": 5.596, "b": 5.86, "c": 9.809, "beta": 124.36}, "sites": [["Ca", "2a", 0, 0.1974, 0], ["Ca", "2a", 0.2295, 0.2459, 0.7466], ["Eu", "2a", 0.4521, 0.3119, 0.4882], ["Sb", "2a", 0.7308, 0.2452, 0.2488], ["O", "2a", 0.0796, 0.0691, 0.3082], ["O", "2a", 0.3927, 0.4275, 0.199], ["O", "2a", 0.4948, 0.0403, 0.6754], ["O", "2a", 0.6222, 0.3112, 0.0212], ["O", "2a", 0.8315, 0.1875, 0.4767], ["O", "2a", 0.9878, 0.4786, 0.8253]], "relaxed_in": "r²SCAN", "before_relaxation": {"source": "a guess, made by putting other elements into another crystal's structure, and relaxing or resizing it with learned potentials", "space_group": "Pc", "cell": {"a": 5.614, "b": 5.849, "c": 9.86, "beta": 124.6}, "sites": [["Ca", "2a", 0, 0.1988, 0], ["Ca", "2a", 0.2321, 0.2484, 0.7472], ["Eu", "2a", 0.4611, 0.3064, 0.4887], ["Sb", "2a", 0.7325, 0.2451, 0.2482], ["O", "2a", 0.0805, 0.0705, 0.3063], ["O", "2a", 0.3943, 0.422, 0.2024], ["O", "2a", 0.4988, 0.043, 0.6763], ["O", "2a", 0.6184, 0.3094, 0.0204], ["O", "2a", 0.8353, 0.1878, 0.4766], ["O", "2a", 0.985, 0.4773, 0.8233]]}}, "values": {"formation_energy_eV_per_atom": -2.75, "energy_above_hull_meV_per_atom": 2, "cohesive_energy_eV_per_atom": 5.34, "band_gap_eV": 0.58, "gap_is_direct": false, "least_direct_gap_eV": 0.62, "density_g_per_cm3": 5.63, "volume_Å3_per_atom": 13.28, "magnetic_order": "ferromagnetic", "kind_of_order_is_decided_in_this_method": false, "net_moment_μB_per_formula_unit": 6.0, "formation_energy_with_spin_orbit_eV_per_atom": -2.753, "band_gap_with_spin_orbit_eV": 0.56, "dimensions_of_bonding": 3, "is_polar": true, "nearest_neighbours_Å": {"Sb–O": 1.98, "Ca–O": 2.25, "Eu–O": 2.31}, "neighbours": {"Ca1": "8 O at 2.34 to 2.97 Å [1 more O at 3.43 Å]", "Ca2": "6 O at 2.25 to 2.36 Å [CaO₆ octahedron, angles 82 to 97°]", "Eu": "8 O (7 at 2.31 to 2.75 and 1 at 3.11 Å) [1 more O at 3.49 Å]", "Sb": "6 O at 1.98 to 2.01 Å [SbO₆ octahedron, angles 86 to 93°]", "O1 and O3": "1 Sb at 1.98 to 2.00 Å, 3 Ca (1 at 2.25 to 2.30 and 2 at 2.67 to 2.97 Å) and 1 Eu at 2.31 to 2.34 Å", "O2": "1 Sb at 1.98 Å, 2 Ca at 2.28 and 2.37 Å and 2 Eu at 2.74 and 2.75 Å", "O4 and O5": "1 Sb at 1.99 to 2.00 Å, 2 Ca at 2.33 to 2.41 Å and 1 Eu at 2.31 to 2.35 Å", "O6": "1 Sb at 2.01 Å, 2 Ca at 2.34 and 2.35 Å and 2 Eu at 2.48 and 3.11 Å"}, "shortest_distances_of_other_pairs_Å": {"Ca–Eu": 3.25, "Ca–Ca": 3.28, "Ca–Sb": 3.3, "Eu–Sb": 3.35}, "lowest_mixture_of_other_formulas": [{"formula": "Ca2Eu3Sb3O14", "space_group": "R-3m", "share_of_atoms": 0.733, "formation_energy_eV_per_atom": -2.583, "structure_is_by_analogy": true}, {"formula": "CaO", "space_group": "Fm-3m", "share_of_atoms": 0.267, "formation_energy_eV_per_atom": -3.219, "structure_is_from": "the Materials Project"}], "energy_above_that_mixture_meV_per_atom": 2}, "notes_on_the_results": {"notes": ["Through its 8 O, Ca1 shares faces with 1 Ca and 1 Sb, edges with 2 Ca, 4 Eu and 2 Sb, and corners with 5 Ca, 2 Eu and 1 Sb. Through its 6 O, Ca2 shares faces with 1 Ca and 1 Eu, edges with 2 Ca and 2 Eu, and corners with 1 Ca (Ca–O–Ca 111°), 1 Eu and 6 Sb. Through its 8 O, Eu shares faces with 1 Ca and 1 Sb, edges with 6 Ca and 2 Sb, and corners with 3 Ca, 4 Eu and 1 Sb. Through its 6 O, Sb shares faces with 1 Ca and 1 Eu, edges with 2 Ca and 2 Eu, and corners with 7 Ca and 1 Eu.", "The formation energy is relative to fcc Ca, distorted bcc Eu (antiferromagnetic in r²SCAN), rhombohedral Sb and O₂ molecules.", "The relaxed crystal is itself among the listed phases, one built by analogy with a form of Ca₂LaSbO₆.", "Its Eu has a moment of about 6 μB, which marks it as trivalent, or nearly so. The real trivalent ion has no moment in its ground state, since its orbital moment, which is left out here, cancels its spin. r²SCAN also puts its one empty majority-spin 4f level at or just above the Fermi level, which closes any real gap or makes it far too narrow.", "The magnetic order is undecided, since the lowest states are too close to rank with confidence.", "The gap depends on the order: in r²SCAN and on the same k-points, another state, with opposed spins and no net moment, has a gap that is 0.08 eV wider.", "The band gap is indirect, from the zone-boundary point k = (0.5, 0, 0) to the zone-boundary point k = (0.5, 0.5, 0). Both edges of the gap belong to the majority spin. The least direct gap within one spin lies at a point near k = (0.25, 0.5, 0.19). Here k is in the reciprocal axes of the conventional cell."]}, "run_times": {"relaxation_and_ground_state": ["The learned potential PET-OMat, first guess at the structure, which DFT may not use (20 atoms): 9 s on 4 vCPUs (AMD EPYC).", "r²SCAN single point (20 atoms, 36 k-points, spin-polarised): 63 s on 4 vCPUs (Intel Xeon).", "r²SCAN single point, 20 runs (spin-polarised): from 9 s (20 atoms, 54 k-points, light settings) to 1.7 min (40 atoms, 80 k-points) on 16 vCPUs, summing to 12 min.", "r²SCAN relaxation (20 atoms, 72 k-points, spin-polarised, 5 steps): 22 s on 16 vCPUs (AMD EPYC).", "r²SCAN single point with band energies, 3 runs (20 atoms, spin-polarised): from 25 s (54 k-points, bands at 19 k-points) to 2.5 min (160 k-points, bands at 163 k-points) on 16 vCPUs, summing to 3.5 min.", "r²SCAN+SOC single point with band energies (20 atoms, 54 k-points, bands at 19 k-points): 65 s on 16 vCPUs (Intel Xeon).", "Together these used 4.5 vCPU-hours."]}}